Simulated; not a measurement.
{"formula": "Mg3CdTe4", "space_group": "P-43m", "property": "orbital make-up of the electronic states", "method": {"name": "r²SCAN+rVV10, with Löwdin's projections of the states", "program": "our DFT code", "known_error": "In our tests on 61 crystals, our DFT code and VASP agreed within 0.05 eV on a centre and 1 point on a share nine times in ten, but another choice of orbitals often changes a share by 10 to 60% of itself, and typically moves a centre by 0.1 eV, or by 0.3 for an early metal's d and 0.7 for a metal's p."}, "notes": ["Our DFT code projects the states on free atoms' orbitals, made orthogonal by Löwdin's method, and our own script averages over energy, so counts and shares are approximate.", "A shell's centre is the mean energy of the middle 80% of its filled states, over all its element's atoms, and its marks are the means around their 10% and 90% points. Its count includes its share of the bonds, so a formally empty shell has one too.", "In our tests against measurement (in arXiv:1505.05245 and arXiv:2007.11150), r²SCAN put the d states of Zn and Cd 1.6 to 3.2 eV too high.", "Energies are from the valence-band top, and states are counted down to −17 eV. A shell may have gaps between its marks, so its centre is a mean and needn't be a level. Weight in a distant band can pull a mark far out, and the centre too.", "The shares of the highest filled and the lowest empty state are means over any states that are degenerate with them. Those within 0.3 eV can differ, since a flatter band nearby can outweigh that state.", "These states are calculated without spin–orbit coupling, which would split Te 5p.", "The remaining notes are on the crystal's structure and ground state.", "The gap in r²SCAN+rVV10 is typically 20 to 30% too narrow, by our tests.", "With spin–orbit coupling a gap in r²SCAN+rVV10 is usually too narrow, so it needn't be nearer the real one than the gap without."], "caution": "Some of these results are doubtful; see the notes after them.", "structure": {"cell": {"a": 6.458}, "sites": [["Mg", "3c", 0, 0.5, 0.5], ["Cd", "1a", 0, 0, 0], ["Te", "4e", 0.253, 0.253, 0.253]], "relaxed_in": "r²SCAN+rVV10", "starting_structure": "a calculated one from the Alexandria database"}, "values": {"filled_shells": {"Cd 4d": {"electrons_per_atom": 10.0, "centre_eV": -7.81, "lower_mark_eV": -8.1, "upper_mark_eV": -7.8}, "Te 5s": {"electrons_per_atom": 1.9, "centre_eV": -10.16, "lower_mark_eV": -10.4, "upper_mark_eV": -8.8}, "Te 5p": {"electrons_per_atom": 5.3, "centre_eV": -1.52, "lower_mark_eV": -3.2, "upper_mark_eV": -0.5}}, "shares_within_0.3_eV_of_the_valence_band_top_percent": {"Te 5p": 96, "Cd 4d": 1, "the rest": 3}, "shares_within_0.3_eV_of_the_conduction_band_bottom_percent": {"Te 5s": 18, "Te 5p": 16, "the rest": 66}, "shares_of_the_highest_filled_state_percent": {"Te 5p": 96, "Cd 4d": 1, "the rest": 2}, "shares_of_the_lowest_empty_state_percent": {"Te 5s": 22, "Te 5p": 10, "the rest": 68}}, "ground_state": {"method": "r²SCAN+rVV10", "program": "our DFT code", "energy_above_hull_meV_per_atom": 2, "magnetic_order": "none"}, "notes_on_the_results": {"notes": ["The rest of the states lies in shells that aren't named, such as most elements' outer s, or in no orbital, as between the atoms. At the conduction-band bottom it is so large that the named shells are a poor description. Most metals' empty p shells aren't projected on, so their neighbours' counts and shares take in part of that weight."]}, "run_times": {"this_property": ["Our DFT code, r²SCAN+rVV10 single point with density of states (8 atoms, 4×4×4 k-mesh, 9×9×9 k-mesh for the density of states): 9 s on 16 vCPUs (AMD EPYC)."]}}